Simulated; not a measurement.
{"formula": "BiCo2F9", "space_group": "C2", "property": "vacancy", "of": {"defect": "Bi vacancy", "charge": 0}, "method": {"name": "r²SCAN+U (U = 2.3 eV on Co) supercell, relaxed in a fixed cell", "program": "dft", "known_error": ""}, "notes": ["Only the neutral defect was calculated, though in a crystal with a gap a charged one may cost less.", "The values leave out spin–orbit coupling.", "The remaining notes are on the crystal's structure and ground state.", "In our tests on five chlorides and bromides, the gap in r²SCAN with a U was up to 1.5 eV too narrow. We have tested no fluoride, whose gap may be several eV too narrow.", "r²SCAN+U can choose the wrong magnetic order, or give one to a crystal that really has none.", "With a U, an order of the d orbitals can distort a crystal far more than it really does."], "caution": "The crystal's structure or ground state is in some doubt; see the notes after the results.", "values": {"formation_energy_with_its_atom_put_in_its_element_eV": null, "element_as": null, "change_of_net_moment_muB": null}, "structure": {"cell": {"a": 8.575, "b": 5.222, "c": 7.346, "beta": 90.66}, "sites": [["Bi", "2a", 0, 0, 0], ["Co", "4c", 0.1688, 0.4986, 0.3539], ["F", "2b", 0, 0.6259, 0.5], ["F", "4c", 0.0213, 0.3375, 0.2079], ["F", "4c", 0.1612, 0.7841, 0.1806], ["F", "4c", 0.1749, 0.8499, 0.8032], ["F", "4c", 0.1907, 0.1859, 0.5063]], "relaxed_in": "r²SCAN+U (U = 2.3 eV on Co)", "starting_structure": "a calculated one, made by putting other elements into a structure from the Materials Project or the Crystallography Open Database and relaxing it with the learned potential PET-OMat"}, "ground_state": {"method": "r²SCAN+U", "program": "dft", "energy_above_hull_meV_per_atom": 44, "magnetic_order": "antiferromagnetic"}, "notes_on_the_results": {"notes": ["Its energy isn't settled. Of the 53 atoms over 5.0 Å away, it moves 1 by more than the 0.5 Å that is allowed. The largest such move is F's 0.60 Å, so the supercell may be too small for it, or the crystal unstable. It changes how the orbitals are filled over 5.0 Å away, so the supercell has left the crystal's state. In a supercell of 96 atoms that repeats every 11.5 Å, the calculation gave 9.82 eV for the vacancy, against rhombohedral Bi (space group R-3m). The cell's net moment changed by 1.00 μB. A lone vacancy's energy in this crystal may be very different, so nothing here counts as a value. A learned potential (PET-OMat) gave DFT its first guess. Four further starting structures for DFT had a new bond between two of the vacancy's anions, or one anion moved into the empty site. One of the first kind gave the lowest form, though those anions moved apart again.", "The remaining notes are on the crystal's structure and ground state.", "The crystal's relaxation began in space group P321 with 12 atoms in the primitive cell, and didn't keep that symmetry."]}, "run_times": {"this_property": ["The learned potential PET-OMat, relaxations of a supercell with a vacancy (95 atoms, 1 defect position): 2.0 min on 16 vCPUs (AMD EPYC).", "r²SCAN+U relaxation in a fixed cell, 19 runs (8 k-points, spin-polarised): from 8.5 min (95 atoms, 18 steps) to 22 min (95 atoms, 53 steps) on 16 vCPUs, summing to 4.4 h.", "r²SCAN+U single point (12 atoms, 64 k-points, spin-polarised): 25 s on 4 vCPUs (Intel Xeon).", "r²SCAN+U single point, 2 runs (spin-polarised): 21 s (12 atoms, 144 k-points) and 2.9 min (95 atoms, 18 k-points) on 16 vCPUs (AMD EPYC).", "Together these used 72 vCPU-hours.", "Its runs, timed or not, include those on the perfect crystal, but not any shared ones behind its element's energy."]}}